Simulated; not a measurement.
{"formula": "AcCoNbO6", "space_group": "C2", "property": "relaxed structure and formation energy", "method": {"name": "r²SCAN+U (U = 2.3 eV on Co)", "program": "dft", "known_error": "On oxides and halides with a U in our tests, it missed measured formation enthalpies by 0.03 eV per atom and volumes by 1% on average."}, "notes": ["A learned potential took the relaxation's first steps, and DFT finished it. No distortion of lower symmetry was looked for, except any that an order of spins or orbitals brings, so the crystal may be unstable against one.", "The values with spin–orbit coupling rest on a further run, with no atom moved and the spins started along c. All the others leave it out.", "The hull is built from a list of measured and predicted phases of these elements, in the same method. Most of those were relaxed by a learned potential and then loosely by DFT, which in a few left the potential's cell as it was.", "The energies of the metals with a U, and of O₂, F₂ and Cl₂, each have a shift that is fitted to measured formation enthalpies.", "A label such as O1 counts that element's sites, in the structure's order.", "The crystal's structure is within 0.1 Å of space group P312.", "Our list of phases has no other structure of this formula, so none was compared.", "Actinium has no stable isotope, so this crystal is radioactive.", "Its gap is called direct or indirect in the zone of the magnetic cell, which is twice as large as the crystal's primitive cell and folds its bands.", "In our tests on oxides, the gap in r²SCAN with a U missed measured ones by 0.5 eV on average, and was about as often too wide as too narrow.", "r²SCAN+U can choose the wrong magnetic order, or give one to a crystal that really has none.", "With a U, an order of the d orbitals can distort a crystal far more than it really does."], "caution": "Some of these results are doubtful; see the notes after them.", "values": {"formation_energy_eV_per_atom": -2.589, "energy_above_hull_meV_per_atom": 99, "band_gap_eV": 1.99, "gap_is_direct": false, "least_direct_gap_eV": 2.07, "density_g_per_cm3": 6.47, "volume_Å3_per_atom": 13.55, "magnetic_order": "antiferromagnetic", "kind_of_order_is_decided_in_this_method": true, "net_moment_μB_per_formula_unit": 0.0, "formation_energy_with_spin_orbit_eV_per_atom": -2.588, "band_gap_with_spin_orbit_eV": 1.97, "dimensions_of_bonding": 3, "is_polar": false, "nearest_neighbours_Å": {"Co–O": 1.86, "Nb–O": 1.97, "Ac–O": 2.53}, "neighbours": {"Co": "6 O (2 at 1.86, 2 at 1.88 and 2 at 1.91 Å) [CoO₆ octahedron, angles 82 to 100°]", "Ac": "6 O (4 at 2.53 and 2 at 2.54 Å) [AcO₆ octahedron, angles 84 to 97°]", "Nb": "6 O (2 at 1.97, 2 at 1.98 and 2 at 1.99 Å) [NbO₆ octahedron, angles 77 to 100°]", "O1": "1 Co at 1.88 Å, 1 Nb at 1.98 Å (Co–O–Nb 101°) and 1 Ac at 2.53 Å", "O2": "1 Co at 1.86 Å, 1 Nb at 1.99 Å (Co–O–Nb 100°) and 1 Ac at 2.54 Å", "O3": "1 Co at 1.91 Å, 1 Nb at 1.97 Å (Co–O–Nb 99°) and 1 Ac at 2.53 Å"}, "shortest_distances_of_other_pairs_Å": {"Co–Nb": 2.95, "Co–Ac": 3.97, "Ac–Nb": 3.97}, "lowest_mixture_of_other_formulas": [{"formula": "AcNbO4", "space_group": "I4_1/a", "share_of_atoms": 0.667, "formation_energy_eV_per_atom": -3.522, "structure_is_by_analogy": true}, {"formula": "Co3O4", "space_group": "Fd-3m", "share_of_atoms": 0.259, "formation_energy_eV_per_atom": -1.309, "structure_is_from": "the Materials Project"}, {"formula": "O2", "share_of_atoms": 0.074}], "energy_above_that_mixture_meV_per_atom": 99}, "structure": {"cell": {"a": 5.142, "b": 8.839, "c": 5.365, "beta": 90.59}, "sites": [["Co", "2a", 0, 0, 0], ["Ac", "2b", 0, 0.3314, 0.5], ["Nb", "2a", 0, 0.6632, 0], ["O", "4c", 0.116, 0.8387, 0.2022], ["O", "4c", 0.1802, 0.1353, 0.202], ["O", "4c", 0.2017, 0.5204, 0.2063]], "relaxed_in": "r²SCAN+U (U = 2.3 eV on Co)", "before_relaxation": {"source": "a calculated one from the Alexandria database", "space_group": "P312", "cell": {"a": 5.181, "c": 5.376}, "sites": [["Co", "1a", 0, 0, 0], ["Ac", "1d", "1/3", "2/3", 0.5], ["Nb", "1e", "2/3", "1/3", 0], ["O", "6l", 0.3178, 0.0412, 0.7945]]}}, "notes_on_the_results": {"notes": ["The crystal's relaxation began in space group P312 with 9 atoms in the primitive cell, and didn't keep that symmetry.", "Through its 6 O, Co shares edges with 3 Nb, and corners with 6 Ac. Through its 6 O, Ac shares corners with 6 Co and 6 Nb. Through its 6 O, Nb shares edges with 3 Co, and corners with 6 Ac.", "The formation energy is relative to Co's fitted energy, fcc Ac, bcc Nb and O₂'s fitted energy.", "Occupations of the d shells' natural orbitals, out of 1 for each spin, with U = 2.3 eV on Co: Co, majority 1.00 × 3, 0.55, 0.52 and minority 1.00 × 2, 0.46, 0.36, 0.19.", "The electrons with a U may settle in several states, and this is the lowest that a search found in this cell. The orbitals with a U have less symmetry than the starting structure, and the atoms were free to follow."]}, "run_times": {"relaxation_and_ground_state": ["The learned potential PET-OMat, first guess at the structure, which DFT may not use (9 atoms): 6 s on 4 vCPUs (AMD EPYC).", "r²SCAN+U single point, 27 runs: from 18 s (9 atoms, 81 k-points, spin-polarised) to 2.4 min (9 atoms, 7×7×7 k-mesh, spin-polarised) on 4 vCPUs (Intel Xeon), summing to 26 min.", "r²SCAN+U single point, 8 runs (spin-polarised): from 16 s (18 atoms, 48 k-points, light settings) to 3.1 min (18 atoms, 180 k-points) on 16 vCPUs (Intel Xeon), summing to 8.5 min.", "r²SCAN+U relaxation, 7 runs (spin-polarised): from 78 s (9 atoms, 72 k-points, 11 steps) to 4.4 min (18 atoms, 80 k-points, 9 steps) on 16 vCPUs (Intel Xeon), summing to 17 min.", "r²SCAN+U relaxation (9 atoms, 81 k-points, spin-polarised, 9 steps): 6.1 min on 4 vCPUs (Intel Xeon).", "r²SCAN+U search for the lowest filling of the orbitals, 3 runs (spin-polarised, light settings): from 32 s (18 atoms, 12 k-points) to 1.8 min (9 atoms, 3×3×3 k-mesh) on 4 vCPUs (Intel Xeon), summing to 3.3 min.", "r²SCAN+U single point with band energies, 2 runs (18 atoms, 180 k-points, spin-polarised): 1.8 min (bands at 78 k-points) and 2.4 min (bands at 18 k-points) on 16 vCPUs.", "r²SCAN+U single point with band energies (18 atoms, 30 k-points, bands at 11 k-points, spin-polarised): 2.5 min on 4 vCPUs (Intel Xeon).", "r²SCAN+U+SOC single point with band energies (18 atoms, 30 k-points, bands at 11 k-points): 3.1 min on 16 vCPUs (Intel Xeon).", "Together these used 11 vCPU-hours."]}}